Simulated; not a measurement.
{"formula": "Sr2CaIn2As4", "space_group": "C2/m", "property": "band gap under pressure", "method": {"name": "r²SCAN+rVV10, from cells of slightly less and more volume with the shape and atoms relaxed, at 0 K", "program": "dft", "known_error": "In our tests of r²SCAN on nine mostly stiff crystals without moments, the gap's dE/d ln V was on average 1.0 eV from the measured one and its dE/dP 7 meV per GPa, though a soft crystal's error per GPa can be many times that."}, "caution": "Some of these results are doubtful; see the notes after them.", "structure": {"cell": {"a": 16.069, "b": 4.22, "c": 7.514, "beta": 108.08}, "sites": [["Sr", "4i", 0.1218, 0, 0.5473], ["Ca", "2a", 0, 0, 0], ["In", "4i", 0.3331, 0, 0.0019], ["As", "4i", 0.2174, 0, 0.2253], ["As", "4i", 0.4797, 0, 0.2697]], "relaxed_in": "r²SCAN+rVV10", "starting_structure": "a calculated one from the Alexandria database"}, "values": {"gap_slope_with_pressure_meV_per_GPa": -26.8, "gap_slope_with_log_volume_eV": 1.23, "least_direct_gap_slope_with_log_volume_eV": null, "hydrostatic_bulk_modulus_GPa": 45.8}, "ground_state": {"method": "r²SCAN+rVV10", "program": "dft", "energy_above_hull_meV_per_atom": 60, "band_gap_eV": 0.46, "magnetic_order": "none"}, "notes_on_the_results": {"notes": ["With 2% less and more volume (steps of 0.02 in ln V), and the shape and atoms relaxed, the pressure changes by +0.96 and −0.88 GPa, which is a bulk modulus of 45.8 GPa. Each 1% of volume changes a by 0.41%, b by 0.25% and c by 0.32%, and the angles too.", "The r²SCAN+rVV10 gap changes by −26 meV when squeezed and by +23 meV when stretched, so dE/d ln V is 1.23 eV and dE/dP is −26.8 meV per GPa.", "The least direct gap changes by −2 meV when squeezed and by −13 meV when stretched. Those make no single slope. The squeezed side alone gives a dE/d ln V of 0.08 eV and the stretched side −0.66, and neither counts as a result.", "The remaining notes are on the crystal's structure and ground state.", "In r²SCAN+rVV10, a gap as narrow as this crystal's is often half the real one, or less."]}, "run_times": {"this_property": ["r²SCAN+rVV10 relaxation in a fixed cell, 7 runs (9 atoms, 160 k-points): from 9 s (1 step) to 21 s (4 steps) on 16 vCPUs (AMD EPYC), summing to 1.9 min.", "r²SCAN+rVV10 single point with band energies, 3 runs (9 atoms, bands at 45 k-points): from 8 s to 11 s (both of those: 96 k-points) on 16 vCPUs (AMD EPYC), summing to 28 s.", "Together these used 37 vCPU-minutes."]}}